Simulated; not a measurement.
{"formula": "BaAg2RuF8", "space_group": "P2/m", "property": "magnetic ordering temperature, exchange couplings and magnons", "method": {"name": "r²SCAN fit to collinear orders' energies, with a classical Monte Carlo", "program": "The DFT code and UppASD 6.0.2", "known_error": "On insulators in our tests, it came within a quarter of the measured ordering temperature for 8 of 17, and was mostly too high."}, "notes": ["These values belong to the calculated collinear order, which may well not be the real one, and another order would have others.", "The couplings are from the energies of collinear orders, with the relaxed crystal held. 14 runs were made, in cells of up to 24 atoms. The k-meshes have 48 to 72 points.", "The Curie–Weiss temperature is much rougher than an ordering temperature, and can have the wrong sign where couplings compete.", "A coupling's neighbours are the number of such pairs that an atom of its first site has, on average.", "With the same couplings, quantum spins S would have mean-field and Curie–Weiss temperatures (S + 1)/S times as large as these classical ones.", "The remaining notes are on the crystal's structure and ground state.", "r²SCAN can choose the wrong magnetic order, or give one to a crystal that really has none."], "caution": "Some of these results are doubtful; see the notes after them.", "values": {"neel_temperature_K": null, "mean_field_temperature_K": 4.7, "curie_weiss_temperature_K": -0.44, "model_keeps_the_order": true, "magnon_bandwidth_meV": 1.8, "fastest_magnon_speed_km_per_s": 0.89, "mean_spins_with_what_they_induce_μB": {"Ru": 2.0}, "chief_couplings": [{"pair": "Ru–Ru", "distance_Å": 4.47, "neighbours": 2, "spins": "opposed", "J_meV": 0.16}, {"pair": "Ru–Ru", "distance_Å": 5.52, "neighbours": 2, "spins": "parallel", "J_meV": 0.29}, {"pair": "Ru–Ru", "distance_Å": 6.75, "neighbours": 2, "spins": "opposed", "J_meV": -0.46}, {"pair": "Ru–Ru", "distance_Å": 7.69, "neighbours": 2, "spins": "opposed", "J_meV": -0.03}, {"pair": "Ru–Ru", "distance_Å": 8.89, "neighbours": 4, "spins": "parallel", "J_meV": -0.01}]}, "structure": {"cell": {"a": 4.468, "b": 7.69, "c": 5.519, "beta": 95.63}, "sites": [["Ag", "2i", 0, 0.253, 0], ["Ba", "1g", 0.5, 0, 0.5], ["Ru", "1h", 0.5, 0.5, 0.5], ["F", "2m", 0.0216, 0, 0.7555], ["F", "2n", 0.1402, 0.5, 0.2875], ["F", "4o", 0.3828, 0.3112, 0.7094]], "relaxed_in": "r²SCAN", "starting_structure": "a calculated one from the Alexandria database"}, "ground_state": {"method": "r²SCAN", "program": "dft", "energy_above_hull_meV_per_atom": 63, "magnetic_order": "antiferromagnetic", "kind_of_order_is_decided_in_this_method": false}, "notes_on_the_results": {"notes": ["They are fitted to E = −Σ J e·e over pairs of unit vectors, so a positive J favours parallel spins. There are 5 couplings, out to 8.9 Å, which take in those of longer bonds. The fit has no separate term for one bond within that reach, at 7.43 Å, so its coupling is either missing or taken in by others. The fit misses the energies by 0.01 meV per spin, where those energies span 1.5 meV per spin.", "All of one atom's couplings add up to: Ru +1.21 meV. In such a sum each counts as positive where it favours this order. In the model, parallel spins lie 0.66 meV per spin above this order, with the structure held.", "In the model this order is stable against every small turn, so no spiral, canting or other order lies lower.", "In a classical Monte Carlo (UppASD) it orders at 2.1 K, against 4.7 K in mean field. In one direction the order has next to no stiffness, so the Monte Carlo's figure depends much on the shape of the sample that was simulated, and isn't given as a value.", "The magnons are from linear spin-wave theory without anisotropy. The long waves' speed in the slowest direction couldn't be settled.", "The remaining notes are on the crystal's structure and ground state.", "The magnetic order is undecided, since the lowest states are too close to rank with confidence.", "The gap depends on the order: in r²SCAN and on the same k-points, another state, with a net moment of 2.0 μB per formula unit, has a gap that is 0.18 eV narrower.", "Without a U, the gap in r²SCAN of a compound with moments on an open d shell can be several times too narrow.", "The ground state leaves out spin–orbit coupling, which is strong on Ru, and can change or remove the moments, and with them the order and any gap."]}, "run_times": {"this_property": ["r²SCAN single point, 14 runs (24 atoms, spin-polarised): from 14 s (63 k-points) to 33 s (72 k-points) on 16 vCPUs (AMD EPYC), summing to 4.8 min.", "UppASD, classical Heisenberg Monte Carlo temperature scan with the model's ground state and spin waves (2 spins and 12 couplings per cell, supercells of some thousands of spins): 20 s on 16 vCPUs (AMD EPYC).", "Together these used 82 vCPU-minutes."]}}